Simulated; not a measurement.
{"series": "Single impacts of an atom at 5 eV on a free sheet of graphene, along the normal, aimed at a point 0.1 Å from the highest C atom", "what_changes": "the projectile", "about": "These values are gathered from the members' own records, and the series may have further members that aren't given here. A pair of members is compared in the methods that have both. The methods disagree on it if two put it in opposite orders, each by more than any stated margin, and it's otherwise too close to tell if one is within that margin. Signs are counted likewise. A percentage is null where the mean size is within the margin. Agreement between methods doesn't show that they're right.", "quantities": [{"quantity": "the share of its energy that the projectile takes away, in %", "methods_and_checks": ["Each value is from one trajectory of a neutral atom into a slab at rest, by Born–Oppenheimer dynamics in VASP in the functional that is named. It hasn't been checked against measurements. The periodic cells are small, which can change what leaves and the damage. Such cells were tested against much larger ones with Ar, on a learned potential. Where either cell lost an atom off its top, both lost as many in about 70%. The counts of broken bonds differed by 28% of their mean. Bonds are judged by distance."], "members": [{"member": "H", "note": "It's left out, since over a tenth as much energy was lost in a late change of electronic state. In r²SCAN: Nothing else leaves within 77 fs. Its own record lists a doubt."}, {"member": "F", "note": "In r²SCAN: The F is reflected, but lacks 0.37 eV along the normal to get away, and so would fall back, which wasn't followed. Nothing else leaves within 126 fs. No bond is left broken or new. Its own record lists a doubt.", "r²SCAN": 0.0}, {"member": "Cl", "note": "In r²SCAN: The Cl is reflected, but lacks 0.08 eV along the normal to get away, and so would fall back, which wasn't followed. Nothing else leaves within 164 fs. No bond is left broken or new. Its own record lists a doubt.", "r²SCAN": 0.0}]}, {"quantity": "the projectile's greatest depth beneath the host's highest atom, in Å", "methods_and_checks": ["Each value is from one trajectory of a neutral atom into a slab at rest, by Born–Oppenheimer dynamics in VASP in the functional that is named. It hasn't been checked against measurements."], "members": [{"member": "H", "note": "Its own record lists a doubt.", "r²SCAN": -0.74}, {"member": "F", "note": "Its own record lists a doubt.", "r²SCAN": -1.17}, {"member": "Cl", "note": "Its own record lists a doubt.", "r²SCAN": -1.48}]}, {"quantity": "the greatest kinetic energy of any of the slab's atoms, in eV", "methods_and_checks": ["Each value is from one trajectory of a neutral atom into a slab at rest, by Born–Oppenheimer dynamics in VASP in the functional that is named. It hasn't been checked against measurements."], "members": [{"member": "H", "note": "Its own record lists a doubt.", "r²SCAN": 0.66}, {"member": "F", "note": "Its own record lists a doubt.", "r²SCAN": 2.89}, {"member": "Cl", "note": "Its own record lists a doubt.", "r²SCAN": 1.9}]}, {"quantity": "the potential energy at the step with the greatest force on the projectile, in eV", "methods_and_checks": ["Single points in VASP on structures from one r²SCAN trajectory for each member, counted from the slab at rest and the projectile far away. All the methods share those structures, and what an impact leaves is partly chance, so their agreement doesn't make a jump between members a trend. No such energy has been checked against a measurement."], "members": [{"member": "H", "note": "Its own record lists a doubt.", "r²SCAN": 4.63, "r²SCAN+rVV10": 4.62, "PBEsol": 4.56, "RPBE": 4.85}, {"member": "F", "note": "Its own record lists a doubt.", "r²SCAN": 3.11, "r²SCAN+rVV10": 3.03, "PBEsol": 2.51, "RPBE": 3.59}, {"member": "Cl", "note": "Its own record lists a doubt.", "r²SCAN": 2.91, "r²SCAN+rVV10": 2.76, "PBEsol": 2.34, "RPBE": 3.35}], "agreement": {"margin": 0.2, "all methods": {"on_each_member's_sign": {"agree": 3, "disagree": 0}, "on_each_pair's_order": {"agree": 2, "disagree": 0, "too_close_to_tell": 1}}, "r²SCAN+rVV10 against r²SCAN": {"on_each_member's_sign": {"agree": 3, "disagree": 0}, "on_each_pair's_order": {"agree": 2, "disagree": 0, "too_close_to_tell": 1}, "mean_difference": -0.08, "mean_absolute_difference_as_percent_of_the_mean_size": 2.3, "mean_absolute_difference_in_changes_between_members_as_percent_of_their_mean_size": 8.1}, "PBEsol against r²SCAN": {"on_each_member's_sign": {"agree": 3, "disagree": 0}, "on_each_pair's_order": {"agree": 2, "disagree": 0, "too_close_to_tell": 1}, "mean_difference": -0.413, "mean_absolute_difference_as_percent_of_the_mean_size": 11.6, "mean_absolute_difference_in_changes_between_members_as_percent_of_their_mean_size": 30.8}, "RPBE against r²SCAN": {"on_each_member's_sign": {"agree": 3, "disagree": 0}, "on_each_pair's_order": {"agree": 2, "disagree": 0, "too_close_to_tell": 1}, "mean_difference": 0.38, "mean_absolute_difference_as_percent_of_the_mean_size": 10.7, "mean_absolute_difference_in_changes_between_members_as_percent_of_their_mean_size": 15.1}}}]}